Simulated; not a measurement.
{"formula": "VPd5", "space_group": "Amm2", "property": "plasma frequency and Fermi velocity", "method": {"name": "r²SCAN", "program": "The DFT code and BoltzTraP2 26.3.1", "known_error": "In our tests on 28 metals, its plasma frequencies missed the measured ones by 13% in the median and were mostly too high, most of all in the magnets Fe and FeSn, at 1.7 and 2.6 times the measured."}, "notes": ["BoltzTraP2 interpolated the bands from 7034 irreducible k-points. The sums over the Fermi surface are at 300 K, without spin–orbit coupling. The plasma frequency is Drude's, unscreened. All electrons are taken to have one mean free path λ, which isn't calculated. Correlations that make electrons heavier are left out.", "These are the figures of the magnetic order that is given, and can change much with that order.", "The remaining notes are on the crystal's structure and ground state.", "r²SCAN can give a metal moments that are too large, or that the real one lacks, and can choose the wrong order."], "structure": {"cell": {"a": 4.468, "b": 2.787, "c": 14.167}, "sites": [["V", "2a", 0, 0, 0], ["Pd", "2a", 0, 0, 0.3375], ["Pd", "2a", 0, 0, 0.6584], ["Pd", "2b", 0.5, 0, 0.1081], ["Pd", "2b", 0.5, 0, 0.444], ["Pd", "2b", 0.5, 0, 0.7758]], "relaxed_in": "r²SCAN", "starting_structure": "a calculated one from the Alexandria database"}, "values": {"plasma_frequency_eV": 2.91, "rms_fermi_velocity_1e5_m_per_s": 2.29, "resistivity_times_mean_free_path_1e-16_ohm_m2": 16.1, "lowest_plasma_frequency_eV": 2.23, "highest_plasma_frequency_eV": 3.69, "resistivity_times_mean_free_path_along_best_axis_1e-16_ohm_m2": 11.8, "resistivity_times_mean_free_path_along_worst_axis_1e-16_ohm_m2": 24.7}, "ground_state": {"method": "r²SCAN", "program": "dft", "energy_above_hull_meV_per_atom": 42, "magnetic_order": "antiferromagnetic"}, "notes_on_the_results": {"notes": ["The plasma frequency is 3.69 eV along b, 2.62 along a and 2.23 along c, with a root mean square of 2.91. On their own k-mesh, these sums have 0.91 states per eV and atom at the Fermi level.", "The resistivity times λ is 11.8 × 10⁻¹⁶ Ω m² along b, 16.4 along a and 24.7 along c, with a harmonic mean of 16.1.", "The remaining notes are on the crystal's structure and ground state.", "The crystal lies 42 meV per atom above another structure of this formula, one from Alexandria in space group Cmmm."]}, "run_times": {"this_property": ["r²SCAN single point with band energies, 35 runs (12 atoms, 540 k-points, spin-polarised): from 62 s (bands at 356 k-points) to 3.7 min (bands at 371 k-points) on 16 vCPUs, summing to 81 min.", "BoltzTraP2, band interpolation and Boltzmann transport, 4 runs (12 atoms, 20 bands): from 4 s (140 irreducible k-points) to 44 s (2,496 irreducible k-points) on 4 vCPUs (AMD EPYC), summing to 64 s.", "BoltzTraP2, band interpolation and Boltzmann transport (12 atoms, 20 bands, 7,034 irreducible k-points): 2.1 min on 32 vCPUs (AMD EPYC).", "Together these used 23 vCPU-hours."]}}